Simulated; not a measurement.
{"material": "amorphous Sn₆₆In₃₄ oxide", "family": "amorphous oxide semiconductors", "design": {"base": "Sn", "second": "In", "second_percent": 34, "third": null, "third_percent": 0, "fourth": null, "fourth_percent": 0}, "nominal_atomic_percent": {"In": 12.01, "O": 64.66, "Sn": 23.32}, "method": "One cell of this glass, which learned potentials quenched from the melt and DFT then relaxed. One cell's values scatter about the glass's. Springs kept the hot anions from pairing. So fast a quench leaves more disorder than a real glass has, and the composition may really crystallise or unmix. VASP then calculated the cells in r²SCAN+rVV10 at one k-point, without spin. A cell counts as relaxed if no force is over 0.15 eV/Å. A learned potential proposes how the ions follow a strain or a field, and directions in which it slides are pinned. That can leave one cell's modulus a fifth too high. The moduli are Voigt's averages, an upper bound. Neighbours are counted within 1.32 times the cation's usual distance to its three nearest anions, and their means are over the cations. The mean bond length averages each kind of bond's median. The formation energy is from the elements' crystals and molecules, whose runs had their own cutoff and k-meshes, with no correction. The electrons' responses are plain r²SCAN's. The spectrum is of independent electrons on a finer mesh, with the empty bands raised by HSE06's shift. Tauc's line is fitted where α is 30,000 to 200,000 per cm, and no gap is given where it ends well below the cells' lowest transitions. The index is at 633 nm, from ε∞ in a finite field, with that spectrum's dispersion.", "check_against_measurements": {"summary": "Against measurements on dense films and bulk glasses of oxides and oxynitrides, this method's mean error, and its root-mean-square error in a change, were: density 1% low and 5% (45 cases); Young's modulus 18% low and 21% (29 cases); index 1% high and 3% (34 cases); dielectric constant κ 3% low and 37% (76 cases); Tauc gap 13% low and 23% (31 cases, and 1 with no value). Over amorphous materials of all sorts, they were 1% high and 2% for 50 bond lengths, and 1% high and 13% for 53 coordination numbers. No formation energy or thermal conductivity was compared.", "properties": {"density": {"bar": "met", "least_change_taken_as_resolved": "12%"}, "Young's modulus": {"bar": "missed, with an error in a change of 21% (23% among films), against a bar of 11% and 64% for predicting no change", "least_change_taken_as_resolved": "26%"}, "refractive index": {"bar": "missed, with an error in a change of 4.1% among films, against a bar of 3.5% and 19% for predicting no change", "least_change_taken_as_resolved": "7%"}, "dielectric constant κ": {"bar": "missed, with an error in a change of 37% (45% among films), against a bar of 15% and 90% for predicting no change", "least_change_taken_as_resolved": "57%"}, "mean bond length": {"bar": "missed, with an error in a change of 2.7% among films, against a bar of 2% and 22% for predicting no change", "least_change_taken_as_resolved": "4%"}, "mean coordination number": {"bar": "missed, with an error in a change of 13% (15% among films), against a bar of 10% and 69% for predicting no change", "least_change_taken_as_resolved": "17%"}}}, "atoms_in_the_cell": {"In": 12, "O": 64, "Sn": 23}, "density_g_per_cm3": 6.626, "youngs_modulus_gpa": 116.524, "mean_coordination": 5.714, "mean_bond_length_angstrom": 2.091, "formation_energy_ev_per_atom": -1.763, "bulk_modulus_gpa": 108.686, "shear_modulus_gpa": 44.094, "failures": [], "structure_from_the_learned_potential": {"cubic_cell_side_angstrom": 10.893, "positions_angstrom": {"In": [[7.659, 4.369, 5.918], [1.639, 2.82, 8.927], [0.875, 3.294, 1.077], [5.74, 4.803, 10.776], [7.939, 9.457, 2.744], [10.053, 5.288, 3.689], [4.674, 1.519, 9.24], [2.978, 5.9, 2.515], [1.23, 5.157, 6.279], [6.27, 9.71, 5.984], [5.607, 1.432, 1.336], [9.228, 4.472, 8.657]], "O": [[3.517, 2.878, 8.172], [5.139, 2.8, 3.097], [4.854, 8.581, 4.769], [1.536, 4.518, 10.293], [8.472, 5.791, 7.224], [3.237, 9.725, 10.425], [5.873, 5.827, 6.469], [4.946, 2.895, 0.005], [6.997, 4.823, 1.636], [5.441, 8.417, 9.701], [2.423, 10.65, 4.176], [7.441, 0.713, 5.778], [2.576, 3.902, 2.238], [7.298, 6.627, 10.077], [4.442, 6.123, 0.905], [2.915, 7.322, 9.664], [1.201, 9.635, 8.867], [10.719, 0.704, 5.081], [5.741, 3.437, 5.56], [7.662, 3.209, 4.007], [2.615, 7.868, 1.896], [0.205, 3.805, 7.783], [5.162, 5.296, 8.866], [0.225, 8.932, 3.858], [3.796, 0.722, 2.193], [7.769, 3.923, 10.012], [4.774, 0.329, 5.207], [7.953, 0.773, 9.692], [10.431, 6.648, 5.282], [6.434, 10.559, 7.945], [3.698, 0.041, 7.93], [1.935, 1.648, 10.594], [0.801, 6.146, 2.658], [2.246, 9.373, 6.493], [7.66, 1.873, 1.424], [0.296, 7.85, 10.852], [10.02, 2.426, 0.14], [10.092, 8.776, 6.701], [10.03, 5.885, 9.905], [3.311, 5.107, 6.455], [6.329, 0.108, 3.137], [9.999, 4.259, 1.954], [4.449, 7.868, 7.357], [1.103, 1.804, 2.596], [7.186, 8.141, 7.098], [10.421, 10.679, 10.302], [4.67, 5.761, 3.84], [9.299, 7.768, 1.83], [6.113, 2.568, 8.042], [5.427, 0.189, 10.596], [7.848, 9.752, 0.671], [1.051, 6.742, 7.643], [8.728, 2.982, 7.048], [7.83, 8.801, 4.666], [1.059, 9.992, 1.634], [8.688, 8.85, 9.237], [9.498, 0.018, 2.435], [5.145, 8.961, 1.886], [9.616, 0.732, 7.592], [7.985, 5.814, 4.392], [2.255, 6.878, 4.959], [2.839, 2.34, 5.201], [1.313, 1.391, 7.304], [10.893, 3.889, 5.129]], "Sn": [[0.874, 8.206, 5.651], [6.147, 6.959, 8.334], [2.989, 2.242, 3.253], [4.808, 4.062, 7.268], [9.028, 7.481, 10.716], [1.131, 6.387, 9.63], [1.492, 10.609, 10.698], [9.036, 0.64, 0.541], [0.549, 8.016, 2.006], [4.205, 6.806, 5.6], [6.292, 1.68, 4.497], [0.447, 0.064, 3.354], [2.796, 0.526, 6.134], [10.61, 2.188, 6.331], [3.123, 9.011, 8.403], [10.183, 9.917, 8.38], [8.629, 7.408, 5.902], [8.487, 3.602, 0.919], [7.653, 1.313, 7.73], [4.083, 8.06, 0.443], [6.227, 4.585, 3.443], [4.317, 10.009, 3.382], [6.825, 9.912, 9.817]]}}, "structure_relaxed_by_dft": {"cubic_cell_side_angstrom": 10.875, "positions_angstrom": {"In": [[7.64, 4.368, 5.91], [1.62, 2.814, 8.912], [0.878, 3.302, 1.079], [5.72, 4.791, 10.76], [7.9, 9.422, 2.729], [10.027, 5.283, 3.67], [4.638, 1.512, 9.246], [2.971, 5.905, 2.534], [1.228, 5.14, 6.255], [6.26, 9.699, 5.974], [5.604, 1.426, 1.343], [9.215, 4.469, 8.635]], "O": [[3.492, 2.866, 8.149], [5.128, 2.803, 3.088], [4.844, 8.57, 4.763], [1.528, 4.518, 10.27], [8.47, 5.792, 7.206], [3.241, 9.711, 10.415], [5.872, 5.811, 6.46], [4.931, 2.884, 0.014], [6.991, 4.81, 1.623], [5.431, 8.394, 9.688], [2.408, 10.631, 4.174], [7.431, 0.723, 5.774], [2.576, 3.905, 2.239], [7.286, 6.611, 10.065], [4.434, 6.112, 0.919], [2.913, 7.307, 9.655], [1.203, 9.605, 8.854], [10.668, 0.701, 5.07], [5.724, 3.421, 5.553], [7.655, 3.202, 3.999], [2.632, 7.89, 1.921], [0.204, 3.809, 7.76], [5.15, 5.282, 8.851], [0.229, 8.915, 3.86], [3.78, 0.711, 2.181], [7.744, 3.909, 9.971], [4.76, 0.34, 5.197], [7.94, 0.772, 9.684], [10.415, 6.628, 5.267], [6.431, 10.538, 7.93], [3.7, 0.038, 7.917], [1.954, 1.648, 10.577], [0.806, 6.131, 2.634], [2.246, 9.355, 6.482], [7.658, 1.873, 1.425], [0.298, 7.851, 10.839], [10.016, 2.424, 0.116], [10.072, 8.762, 6.687], [10.011, 5.882, 9.89], [3.303, 5.101, 6.448], [6.319, 0.106, 3.135], [9.98, 4.264, 1.934], [4.441, 7.849, 7.347], [1.096, 1.802, 2.587], [7.175, 8.13, 7.086], [10.413, 10.669, 10.283], [4.668, 5.756, 3.84], [9.281, 7.725, 1.846], [6.086, 2.554, 8.036], [5.426, 0.181, 10.59], [7.851, 9.703, 0.66], [1.059, 6.741, 7.62], [8.706, 2.98, 7.033], [7.814, 8.785, 4.655], [1.053, 9.984, 1.636], [8.683, 8.82, 9.215], [9.473, 10.874, 2.431], [5.174, 8.943, 1.889], [9.594, 0.729, 7.579], [7.961, 5.812, 4.367], [2.263, 6.873, 4.931], [2.817, 2.351, 5.193], [1.302, 1.38, 7.286], [10.867, 3.873, 5.101]], "Sn": [[0.875, 8.186, 5.647], [6.139, 6.946, 8.323], [2.985, 2.238, 3.242], [4.795, 4.046, 7.259], [9.007, 7.471, 10.714], [1.127, 6.389, 9.611], [1.499, 10.594, 10.686], [9.027, 0.636, 0.544], [0.554, 8.009, 2.009], [4.203, 6.795, 5.594], [6.285, 1.681, 4.489], [0.433, 0.065, 3.351], [2.795, 0.529, 6.125], [10.579, 2.186, 6.318], [3.118, 8.994, 8.388], [10.171, 9.899, 8.365], [8.617, 7.4, 5.892], [8.479, 3.597, 0.891], [7.635, 1.318, 7.729], [4.09, 8.049, 0.451], [6.224, 4.59, 3.428], [4.296, 9.982, 3.371], [6.814, 9.889, 9.8]]}}, "run_times": ["melt and quench on the learned potential PET-MAD-S 1.6 (with VASP's single points, to correct its pressure), 6 runs (99 to 102 atoms): 2,116 to 5,377 s each on 16 vCPUs (AMD EPYC, Intel Xeon).", "r²SCAN+rVV10 relaxation in VASP, 6 runs (99 to 102 atoms): 729 to 3,779 s each on 16 vCPUs (AMD EPYC).", "r²SCAN response to a field in VASP, 4 runs (99 to 102 atoms): 1,651 to 3,508 s each on 16 vCPUs (AMD EPYC, Intel Xeon).", "r²SCAN+rVV10 force constants in VASP, 4 runs (99 to 102 atoms): 882 to 1,314 s each on 16 vCPUs (AMD EPYC).", "r²SCAN+rVV10 elastic constants in VASP, 6 runs (99 to 102 atoms): 1,321 to 2,790 s each on 16 vCPUs (AMD EPYC, Intel Xeon).", "HSE06 levels in VASP, 4 runs (99 to 102 atoms): 279 to 363 s each on 16 vCPUs (AMD EPYC).", "r²SCAN optical spectrum in VASP, 4 runs (99 to 102 atoms): 1,266 to 3,097 s each on 16 vCPUs (AMD EPYC)."]}